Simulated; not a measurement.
{"formula": "MgCoIr", "space_group": "Imma", "property": "orbital make-up of the electronic states", "method": {"name": "r²SCAN, with Löwdin's projections of the states", "program": "our DFT code", "known_error": "In our tests on 61 crystals, our DFT code and VASP agreed within 0.05 eV on a centre and 1 point on a share nine times in ten, but another choice of orbitals often changes a share by 10 to 60% of itself, and typically moves a centre by 0.1 eV, or by 0.3 for an early metal's d and 0.7 for a metal's p."}, "notes": ["Our DFT code projects the states on free atoms' orbitals, made orthogonal by Löwdin's method, and our own script averages over energy, so counts and shares are approximate.", "A shell's centre is the mean energy of the middle 80% of its filled states, over all its element's atoms, and its marks are the means around their 10% and 90% points. Its count includes its share of the bonds, so a formally empty shell has one too.", "Energies are from the Fermi level, and states are counted down to −12 eV. A shell may have gaps between its marks, so its centre is a mean and needn't be a level. Weight in a distant band can pull a mark far out, and the centre too.", "Densities of states are of both spins, and are converged to about 5%, except beside narrow peaks and in dips. Those at the Fermi level are averaged over about 0.1 eV, so beside a steep edge they take in its tail.", "The rest of the states lies in shells that aren't named, such as most elements' outer s, or in no orbital, as between the atoms. Most metals' empty p shells aren't projected on, so their neighbours' counts and shares take in part of that weight.", "These states are calculated without spin–orbit coupling, which would split Ir 5d.", "The remaining notes are on the crystal's structure and ground state.", "r²SCAN puts the magnetic metals Cr, Fe and Co too low in energy beside many of their compounds, so one that has been made can seem unstable, most of all where that element is among its competing phases.", "r²SCAN can give a metal moments that are too large, or that the real one lacks, and can choose the wrong order."], "structure": {"cell": {"a": 4.929, "b": 5.309, "c": 6.791}, "sites": [["Mg", "4e", 0, 0.25, 0.6274], ["Co", "4c", 0.25, 0.25, 0.25], ["Ir", "4a", 0, 0, 0]], "relaxed_in": "r²SCAN", "starting_structure": "a calculated one from the Alexandria database"}, "values": {"filled_shells": {"Co 3d": {"electrons_per_atom": 7.7, "centre_eV": -2.57, "lower_mark_eV": -4.7, "upper_mark_eV": -0.7}, "Ir 5d": {"electrons_per_atom": 8.3, "centre_eV": -3.12, "lower_mark_eV": -5.2, "upper_mark_eV": -0.9}}, "states_at_the_fermi_level_per_eV_per_atom": 0.48, "mean_states_per_eV_per_atom_in_ranges_from_the_fermi_level": {"−1.5 to 0 eV": 0.98, "−0.3 to 0 eV": 0.55, "0 to 0.3 eV": 0.52, "0 to 1.5 eV": 0.74}, "shares_at_the_fermi_level_percent": {"Ir 5d": 44, "Co 3d": 35, "the rest": 22}, "states_at_the_fermi_level_per_eV_per_atom_of_its_element": {"Co 3d": 0.5, "Ir 5d": 0.63}}, "ground_state": {"method": "r²SCAN", "program": "our DFT code", "energy_above_hull_meV_per_atom": 78, "magnetic_order": "antiferromagnetic"}, "notes_on_the_results": {"notes": ["Within 1.5 eV of the Fermi level the density of states, per eV and atom and averaged over about 0.1 eV, is highest (1.59) at the lower end of that range. Within 1.5 eV of the Fermi level it is lowest (0.48) at the Fermi level."]}, "run_times": {"this_property": ["Our DFT code, r²SCAN single point with density of states (6 atoms, 9×9×9 k-mesh, 17×17×17 k-mesh for the density of states, spin-polarised): 81 s on 16 vCPUs (AMD EPYC)."]}}